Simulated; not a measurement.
{"formula": "YbSnBr4", "space_group": "P2/m", "property": "refractive index and optical absorption", "method": {"name": "r²SCAN+rVV10 by independent particles, moved to HSE06's gap, without excitons, local fields, phonons or spin–orbit coupling", "program": "dft", "known_error": "We have no test on compounds of ytterbium, and in our tests on 54 other crystals with direct gaps over 1.2 eV, it missed the refractive index measured below the gap by 3% on average."}, "notes": ["The onsets share the error of HSE06's gap. In our tests on two compounds of divalent ytterbium, HSE06's gap without spin–orbit coupling was 0.3 and 0.85 eV narrower than the measured one.", "HSE06 puts ytterbium's filled 4f levels too high, so a gap that starts from them is too narrow, and far too narrow with the coupling.", "Coordinates of k are in the reciprocal axes of the conventional cell.", "The remaining notes are on the crystal's structure and ground state.", "r²SCAN binds trivalent Yb too weakly, by about 0.6 eV for each Yb atom beyond its usual error, and divalent YbCl₂ by 0.4, in our tests against measurement.", "r²SCAN puts ytterbium's filled 4f states too high, so the real gap may be much wider than r²SCAN's.", "The ground state's two gaps alone don't show whether spin–orbit coupling has inverted the bands.", "With spin–orbit coupling a gap in r²SCAN+rVV10 is usually too narrow, unless the bands are inverted, so it needn't be nearer the real one than the gap without."], "caution": "Some of these results are doubtful; see the notes after them.", "structure": {"cell": {"a": 6.269, "b": 4.216, "c": 7.411, "beta": 90.63}, "sites": [["Yb", "1a", 0, 0, 0], ["Sn", "1f", 0, 0.5, 0.5], ["Br", "2m", 0.262, 0, 0.3213], ["Br", "2n", 0.2535, 0.5, 0.8446]], "relaxed_in": "r²SCAN+rVV10", "starting_structure": "a calculated one from the Open Quantum Materials Database"}, "values": {"refractive_index_at_long_wavelengths": 2.06, "electronic_permittivity": 4.24, "refractive_index_at_589_nm": 2.22, "refractive_index_at_589_nm_by_polarisation": {"nearly perpendicular to the bc plane": 2.05, "along b": 2.26, "at 6° from c": 2.33}, "birefringence_at_long_wavelengths": 0.167, "birefringence_at_589_nm": 0.275, "abbe_number": null, "onset_of_direct_absorption_at_1_per_μm_eV": 2.29, "onset_above_band_gap_eV": 0.09, "onset_of_direct_absorption_at_10_per_μm_eV": 3.0, "direct_absorption_at_589_nm_per_μm": 0, "efficiency_of_an_ideal_solar_cell_0.5_μm_thick_by_direct_absorption_percent": 16.5}, "ground_state": {"method": "r²SCAN+rVV10", "program": "dft", "energy_above_hull_meV_per_atom": 52, "magnetic_order": "none"}, "notes_on_the_results": {"notes": ["The shift to HSE06's gap, of 1.86 eV, is probably set by d or f levels. It would then be false for the other transitions, and this spectrum far from the real one.", "Every transition is moved up by 1.86 eV, which makes the least direct gap 2.20 eV, as in HSE06. That is also its band gap.", "The transition across r²SCAN+rVV10's least direct gap, at a point near k = (0.33, 0, 0), is forbidden or nearly so: its Kane energy 2|p|²/m is under 0.01 eV. No transition at that point up to 3.0 eV higher has a mean Kane energy of 1 eV.", "Some polarisation reaches 1 per μm at 2.22 eV, and at 2.34 eV all of them do, a spread of 0.12 eV. The first polarisation lies at 22° from a and the last at 42° from c, 70° apart.", "Up to 9 eV, the mean ε₂, smoothed by 0.1 eV, has 6 peaks, of which the lowest in energy and the most prominent are 1.2 at 2.5 eV, 1.4 at 3.1 eV, 6.1 at 6.1 eV and 8.2 at 7.4 eV.", "The mean index rises by 0.0198 from 656 to 486 nm, for an Abbe number of 61.6, which doesn't count, since the crystal absorbs at or near those wavelengths.", "Sunlight (AM1.5G) offers 10.7 mA/cm² above the band gap of 2.20 eV, of which a film 500 nm thick on a mirror, with no reflection at its front, absorbs 9.5. With only the radiative loss of a perfect absorber with that gap, a film's efficiency would be 16.5%. That is as uncertain as the absorption near the edge.", "The shift exceeds the gap that it corrects, so the strength of the absorption near the edge is uncertain. Local fields would lower the index and the absorption most for light polarised perpendicular to its layers. In our tests on four layered semiconductors, that index less the one within the layers was 0.2 to 0.6 too high, so a large birefringence may be half the real one, and a small one many times too small or of the wrong sign. r²SCAN+rVV10 misplaces the f levels of Yb, so the transitions from or to them are unreliable.", "Spin–orbit coupling, which is left out, narrows the least direct gap by 0.66 eV, and may move the onsets by as much. The absorption at 589 nm could then be much stronger. A solar cell's efficiency could be far from this one."]}, "run_times": {"this_property": ["HSE06 single point with band energies (6 atoms, 105 k-points, bands at 10 k-points): 4.5 min on 16 vCPUs (Intel Xeon).", "r²SCAN+rVV10 single point with independent-particle optics (6 atoms, 168 k-points, 84-point k-mesh for the optics, 73 bands, k·p interpolation between the k-points): 64 s on 4 vCPUs (Intel Xeon).", "r²SCAN+rVV10 single point with independent-particle optics (6 atoms, 168 k-points, 1 k-point for the optics, 14 empty bands): 48 s on 4 vCPUs (Intel Xeon).", "Together these used 80 vCPU-minutes."]}}